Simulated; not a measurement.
{"formula": "ZrCoRu2B", "space_group": "P4/mmm", "property": "magnetic ground state among collinear orders", "method": {"name": "r²SCAN", "program": "dft", "known_error": "On metals of V to Ni other than oxides and halides in our tests, it told rightly whether a magnet has a net moment or is an antiferromagnet in 82 of 96, made strong magnets' net moments 14% too large on average, and gave moments to 13 of 22 that have no magnetic order. Its competing phases and elements may have used any of our builds. Put on one zero, their energies agreed within 0.13 meV per atom in nine of ten, but about one magnetic run in fifty ended in another state."}, "notes": ["The moments are spins alone, and a site's is that within a sphere whose radius is about 0.4 of its atom's shortest bond.", "r²SCAN puts the magnetic metals Cr, Fe and Co too low in energy beside many of their compounds, so one that has been made can seem unstable, most of all where that element is among its competing phases.", "Plain r²SCAN's moments in the antiferromagnetic metals that we tested were about right where the measured ones are large, but 1 to 2 μB too high where those are about 2 μB or less. Plain r²SCAN also gives moments, small or large, to many metals that have no magnetic order."], "caution": "Some of these results are doubtful; see the notes after them.", "structure": {"cell": {"a": 4.127, "c": 3.865}, "sites": [["Zr", "1a", 0, 0, 0], ["Co", "1c", 0.5, 0.5, 0], ["Ru", "2e", 0, 0.5, 0.5], ["B", "1d", 0.5, 0.5, 0.5]], "relaxed_in": "r²SCAN", "starting_structure": "a calculated one from the Alexandria database"}, "values": {"magnetic_order": "antiferromagnetic", "kind_of_order_is_decided_in_this_method": true, "net_moment_μB_per_formula_unit": 0.0, "site_moments_μB": {"Co": [1.29, -1.29]}, "list_of_orders": [{"order": "the ground state's order (spins opposed in none of the Co–Co pairs at 3.87 Å and all at 4.12 Å)", "energy_meV_per_magnetic_atom": -97}, {"order": "spins opposed in all of the Co–Co pairs at 3.87 Å and none at 4.12 Å", "energy_meV_per_magnetic_atom": -81}, {"order": "spins opposed in none of the Co–Co pairs at 3.87 Å and half at 4.12 Å", "energy_meV_per_magnetic_atom": -53}, {"order": "spins opposed in all of the Co–Co pairs at 3.87 Å and half at 4.12 Å (1.0 μB on Co)", "energy_meV_per_magnetic_atom": -14.5}, {"order": "parallel spins", "energy_meV_per_magnetic_atom": 0}]}, "ground_state": {"method": "r²SCAN", "program": "dft", "energy_above_hull_meV_per_atom": 49}, "notes_on_the_results": {"notes": ["By their coarse meshes of k-points, the list's energies can be several meV off.", "Spins are parallel out to 3.86 Å, and opposed in all of the Co–Co pairs at 4.13 Å and in all at 5.65 Å. The spins form alternating (110) layers, 2.9 Å apart.", "This is the lowest state found from seven collinear starts. The list's distances and energies, per Co, are from rougher runs with fewer k-points, on the structure relaxed from parallel spins. With the two compared states relaxed and with the full k-points, this state lies 100 meV per Co below parallel spins. The list leaves out the state without moments, which lies at +7.5."]}}